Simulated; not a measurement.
{"formula": "Co2IrPt3", "space_group": "Cmmm", "property": "electric field gradients and quadrupole couplings", "method": {"name": "r²SCAN", "program": "our DFT code", "known_error": "In our tests on 74 crystals, none a known magnet or with a U, 83 quadrupole couplings lay typically 10% from the measured ones, but small ones can be far off, and in four salts with nearly degenerate d orbitals Fe's Mössbauer splittings were mostly 1.6 to 3 times too large."}, "notes": ["The gradients are for atoms at rest. Vzz is the tensor's principal value of largest size. A coupling is the size of eQVzz/h, for the isotope's tabulated quadrupole moment Q (Stone, IAEA, INDC(NDS)-0833, 2021). A site's number counts its element's sites in the structure's order. The gradients are calculated with harder PAW data than usual, which can change the gradients at elements other than Ir by about a tenth.", "Spin–orbit coupling is left out, which can move the gradients at and beside Ir and Pt. In our tests it moved some heavy elements' by next to nothing, and Bi's in Bi₂Se₃ by over half.", "The gradient at Ir is less sure than the known error says. In our repeats of gradients over 0.3 × 10²¹ V/m² that passed our other checks, our DFT code's and VASP's sizes differed by over a quarter at 17 of 48 sites of Ni and 12 of 44 of Ir, against 4% of all others.", "The gradients are those of the magnetic state, whose order, uneven filling of the orbitals or slight distortion can give a site a gradient or an asymmetry that the structure's symmetry forbids. Where it makes a site's atoms differ, the largest is given. An NQR line leaves out the hyperfine field of that order, which would split it.", "The remaining notes are on the crystal's structure and ground state.", "r²SCAN puts the magnetic metals Cr, Fe and Co too low in energy beside many of their compounds, so one that has been made can seem unstable, most of all where that element is among its competing phases.", "r²SCAN can give a metal moments that are too large, or that the real one lacks, and can choose the wrong order."], "caution": "Some of these results are doubtful; see the notes after them.", "values": {"sites": {"Co1": {"Vzz_1e21_V_per_m2": -6.09, "asymmetry": 0.64, "isotope": "59Co", "quadrupole_coupling_size_MHz": 61.8, "highest_NQR_line_MHz": 12.7}, "Co2": {"Vzz_1e21_V_per_m2": -3.43, "asymmetry": 0.77, "isotope": "59Co", "quadrupole_coupling_size_MHz": 34.8, "highest_NQR_line_MHz": 6.99}, "Co3": {"Vzz_1e21_V_per_m2": -4.21, "asymmetry": 0.2, "isotope": "59Co", "quadrupole_coupling_size_MHz": 42.8, "highest_NQR_line_MHz": 9.13}}}, "structure": {"cell": {"a": 3.813, "b": 11.411, "c": 7.672}, "sites": [["Co", "2a", 0, 0, 0], ["Co", "2d", 0, 0, 0.5], ["Co", "4i", 0, 0.3333, 0], ["Ir", "4j", 0, 0.3329, 0.5], ["Pt", "4l", 0, 0.5, 0.2446], ["Pt", "8n", 0, 0.1654, 0.2409]], "relaxed_in": "r²SCAN", "starting_structure": "a calculated one from the Alexandria database"}, "ground_state": {"method": "r²SCAN", "program": "our DFT code", "energy_above_hull_meV_per_atom": 79, "magnetic_order": "ferromagnetic"}, "notes_on_the_results": {"notes": ["At Ir, a coarser mesh of k-points changes the gradient by 23%.", "By Löwdin's projections, Ir's d orbitals hold 7.99 electrons, and dxy + dx²−y² − (dxz + dyz)/2 − dz² is 0.00, with z along the axis of Vzz. These counts move charge from anions to cations, so they compare only between sites with like neighbours, and to about 0.03 electron. A positive imbalance makes Vzz more positive, but uneven p orbitals, which aren't counted, often outweigh it.", "The gradient at Pt1 and Pt2 is what is left of large parts that cancel. In our repeats of gradients over 0.3 × 10²¹ V/m² that passed our other checks, our DFT code's and VASP's sizes differed by over a quarter at 3 of 36 sites of Pd and 12 of 55 of Pt.", "At Co1, Co2, Co3, Pt1 and Pt2, a coarser mesh of k-points may change the gradient by up to a quarter, or by 0.04 × 10²¹ V/m² where it is small.", "Where the asymmetry is near 1, Vzz's sign and axis say little."]}, "run_times": {"this_property": ["Our DFT code, r²SCAN single point with electric field gradients, 2 runs (12 atoms, spin-polarised, 800 eV cutoff): 2.9 min (540 k-points) and 6.5 min (1,152 k-points) on 16 vCPUs (Intel Xeon).", "Our DFT code, r²SCAN single point (12 atoms, 600 k-points, spin-polarised): 2.4 min on 16 vCPUs (Intel Xeon).", "Together these used 3.1 vCPU-hours."]}}